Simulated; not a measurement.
{"formula": "InSnAsSe", "space_group": "P3m1", "property": "large polarons", "method": {"name": "r²SCAN+rVV10, by Fröhlich's model and Feynman's solution of it, from the band masses, the Born charges and the vibrations at Γ, with the response to a field in r²SCAN", "program": "dft", "known_error": "In our tests on six simple semiconductors and halides, the electrons' coupling lay within 20% of the value that follows from measurements in five (listed by Devreese, arXiv:cond-mat/0004497) and was half of it in CuCl (whose measured phonon we took from memory), and holes, edges of d or f bands and compounds of Pb, Bi or Po weren't tested."}, "notes": ["Masses are in electron masses, at the polar phonons' energy from each band edge, and α is the Fröhlich coupling. The model leaves out short-range forces, which can trap a carrier whatever its α.", "Here k is in the reciprocal vectors of the cell that is given."], "caution": "Some of these results are doubtful; see the notes after them.", "values": {"electron_frohlich_coupling": 0.131, "electron_polaron_binding_meV": 3.3, "electron_polaron_mass_m_e": 0.13, "hole_frohlich_coupling": 0.19, "hole_polaron_binding_meV": 4.8, "hole_polaron_mass_m_e": 0.22, "mean_longitudinal_polar_phonon_meV": 25}, "structure": {"cell": {"a": 4.059, "c": 8.163}, "sites": [["In", "1a", 0, 0, 0], ["Sn", "1a", 0, 0, 0.3441], ["As", "1b", "1/3", "2/3", 0.4923], ["Se", "1c", "2/3", "1/3", 0.8485]], "relaxed_in": "r²SCAN+rVV10", "starting_structure": "a calculated one from the Alexandria database"}, "ground_state": {"method": "r²SCAN+rVV10", "program": "dft", "energy_above_hull_meV_per_atom": 67, "magnetic_order": "none"}, "notes_on_the_results": {"notes": ["ε∞ is 11.10 and ε₀ is 13.2, and 1/ε∞ − 1/ε₀, as a mean over directions, is 0.0142. The longitudinal polar modes that screen most lie between 23 and 28 meV.", "Electrons, at A: the conductivity mass is 0.13, and α uses ⟨√m⟩² = 0.14. Summed over the polar modes, α is 0.13, and with a mean phonon of 25 meV the length √(ħ/2mω) is 32.4 Å. The polaron is bound by 3.3 meV, and its mass is 0.13. By direction and band, the masses run from about 0.072 to 0.22 or more, so one mass stands for them only roughly.", "Holes, at a point near k = (0.05, 0.03, 0.49): the conductivity mass is 0.21, and α uses ⟨√m⟩² = 0.28. Summed over the polar modes, α is 0.19, and with a mean phonon of 25 meV the length √(ħ/2mω) is 23.0 Å. The polaron is bound by 4.8 meV, and its mass is 0.22. With the band's anisotropy, the coupling is taken to add to the polaron's mass as α = 0.24 would in a round band. By direction and band, the masses run from about 0.090 to 1.6 or more, so one mass stands for them only roughly.", "Spin–orbit coupling is left out. Where an edge is made of the levels of In or Sn or As or Se, other than s levels, it can change that carrier's mass severalfold, and the other values change with the mass.", "With so narrow a calculated gap, ε∞ and a light band's mass can be far off, and the polarons' values with them.", "The remaining notes are on the crystal's structure and ground state.", "In r²SCAN+rVV10, a gap as narrow as this crystal's is often half the real one, or less."]}, "run_times": {"this_property": ["r²SCAN+rVV10 finite-difference Γ-point phonons with their ground state (4 atoms, 405 k-points): 38 s on 16 vCPUs (Intel Xeon).", "r²SCAN DFPT permittivity and Born charges with their ground state (4 atoms, 405 k-points, 567-point k-mesh for the density and further k-points of its own for the field's response): 77 s on 16 vCPUs (Intel Xeon).", "r²SCAN+rVV10 single point with band energies, 2 runs (4 atoms, 243 k-points): 9 s (bands at 1 k-point) and 17 s (bands at 56 k-points) on 4 vCPUs (Intel Xeon).", "r²SCAN+rVV10 single point with band energies (4 atoms, 243 k-points, bands at 393 k-points): 10 s on 16 vCPUs (Intel Xeon).", "Together these used 35 vCPU-minutes."]}}